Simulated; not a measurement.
{"material": "amorphous SiO₂/largely crystalline HfO₂ with an oxide layer of 50% Gd and 50% La", "family": "dipole layers between amorphous silica and largely crystalline hafnia", "design": {"dopant": "La", "codopant": "Gd", "share": 50}, "added_cations_1e14_per_cm2": {"Gd": 3.63, "La": 3.63}, "method": "Learned potentials made this structure. NEP89 quenched the two films, and PET-MAD relaxed them, and then, with every mass set to 25 u, melted the middle of the stack at 5000 K, held it at 3200 K for 4.5 ps, cooled it to 1400 K in 9 ps and then to 100 K, and relaxed it. r²SCAN in VASP at 420 eV (PAW, Γ point, dipole correction) then relaxed it for up to 12 steps, towards 0.12 eV/Å. Atoms tagged 0 stayed where the potentials put them, and those tagged 2 moved as one body. A threshold shift is the vacuum step of a blank, which is the same stack with a layer of HfO₂, less this stack's. The learned potential is poor for open 4f shells, so it melted Y in place of Gd, and only the DFT relaxation tells the two apart. There Gd is trivalent, with its 4f electrons held in the core, so their levels are left out of the gap. Our DFT code has no PAW file of Eu, Gd or Yb with 4f in the core, so VASP calculated these cells. The undoped ones are our DFT code's.", "check_against_measurements": "This method missed its check: for six elements, differences between mean shifts were 0.32 V off, where 0.25 was allowed and predicting no change gives 0.44. That supports a large change's direction, and not its size. The other quantities are unchecked. Measured with Gd alone, in other stacks: about −0.35 V from a cap of unknown dose, though +0.11 V without the gate's silicon overlayer (Caraveo-Frescas et al., Applied Physics Letters, 2012).", "limits": "There is no silicon channel, gate metal or fixed charge, and the layer was put at the interface by hand. The potentials have no explicit long-range electrostatics. PET-MAD's energies favour large dipoles more than r²SCAN's do, so it probably exaggerates differences between layers. The slab's free faces can set its gap. The melt's height is fixed by an assumed volume for each oxide, which the added thickness mostly repeats.", "note": "This is one small glass. Its step scatters from glass to glass by 0.6 to 1.2 V, depending on the layer, so only the mean of many is a prediction. A state's shares are of its weight inside VASP's PAW spheres, and another division would give other shares.", "zero_of_the_shifts": "The blank only adds HfO₂ to HfO₂, which should shift nothing, yet its vacuum step lies 0.26 ± 0.05 V from that of the stack with no layer, for an unknown cause. So the zero of these shifts is unsure by about that much, and those from the blank were mostly more negative than the measured ones.", "threshold_shift_of_all_cells_V": {"mean": -0.617, "standard_error": 0.077, "cells": 128, "mean_from_the_stack_with_no_layer": -0.352}, "r2SCAN": {"vacuum_step_hafnia_less_silica_eV": -1.238, "slab_gap_eV": 3.845, "highest_filled_state_shares": {"O": 0.92, "Si": 0.0, "Hf": 0.03, "Gd": 0.0, "La": 0.04}, "lowest_empty_state_shares": {"O": 0.17, "Si": 0.0, "Hf": 0.82, "Gd": 0.01, "La": 0.0}, "threshold_shift_V": -0.668, "largest_force_left_eV_per_angstrom": 0.372, "dopants": {"Gd": {"effective_coordination_number": 5.64, "oxygen_bond_angstrom": 2.313, "share_of_its_oxygens_on_Si": 0.48, "share_of_its_oxygens_on_Hf": 0.65}, "La": {"effective_coordination_number": 5.79, "oxygen_bond_angstrom": 2.423, "share_of_its_oxygens_on_Si": 0.52, "share_of_its_oxygens_on_Hf": 0.62}}, "Si_O_Si_bridges": 39, "oxygens_on_one_Si": 18, "O_O_bonds": 0}, "structure_from_the_learned_potentials": {"cell_angstrom": [10.5, 10.5, 30.0], "elements": "O O O O O Si O Si O O O O Si O Si O Si O Si O O O O Si O Si Si Si O Si O O O Si O Si Si O Si Si O O Si O O Si O Si O O O O O O O Si Si O O O O Si O O O O O O Si O O Si O Hf O O O O Hf Hf O O Hf O O Hf O O Hf O Hf O O O O O Hf O Hf O O O O O O O Hf O O O Hf Hf Hf O O Hf O Hf Hf O O O Hf Hf Hf O O O O O O Hf Hf Hf O O Hf O O O O O O Hf O O Gd O O O Gd O La O Gd O O La O O La O Gd La", "tags": "00010111010101100110000000010110111000000010110111001100010111111011110112222121121122112121222212112222122121122112121222111122211211121111121211111111111111111111", "positions_angstrom": [[1.98, 3.914, 8.225], [7.871, 2.614, 8.343], [5.545, 5.747, 6.847], [5.097, 7.54, 10.716], [4.013, 0.08, 6.267], [0.392, 1.984, 11.576], [1.665, 3.02, 11.73], [0.73, 5.91, 11.766], [9.98, 6.447, 5.465], [3.56, 1.678, 16.303], [4.756, 4.007, 8.614], [3.364, 10.233, 10.788], [0.583, 4.335, 8.954], [6.097, 9.804, 10.6], [4.996, 7.535, 12.361], [0.914, 9.46, 9.204], [7.845, 2.907, 6.728], [10.218, 5.566, 15.139], [2.061, 0.015, 9.802], [8.814, 4.104, 6.207], [8.344, 1.584, 5.892], [6.611, 7.559, 8.524], [1.002, 4.284, 5.811], [5.262, 9.753, 6.883], [1.362, 9.98, 6.691], [8.335, 0.04, 6.415], [10.143, 5.045, 6.306], [0.569, 1.391, 14.562], [5.351, 8.254, 6.259], [9.111, 5.619, 13.945], [3.568, 3.633, 13.667], [2.798, 0.661, 8.518], [0.713, 7.483, 12.053], [4.913, 0.405, 11.038], [0.192, 1.254, 12.992], [9.176, 7.733, 6.104], [5.084, 4.227, 7.045], [10.095, 8.07, 7.4], [2.203, 3.553, 6.637], [0.196, 9.522, 7.756], [6.27, 3.27, 6.477], [4.989, 9.603, 8.47], [2.946, 3.946, 12.208], [9.394, 0.018, 7.67], [5.095, 1.71, 10.05], [5.34, 3.312, 10.024], [2.123, 1.965, 6.332], [5.162, 1.852, 16.668], [9.69, 1.144, 15.372], [9.896, 5.31, 12.541], [6.756, 10.362, 6.754], [8.835, 9.25, 5.486], [3.53, 7.863, 13.062], [5.254, 6.099, 13.155], [10.26, 2.956, 9.127], [2.582, 0.539, 6.919], [6.294, 7.138, 6.977], [0.995, 0.923, 10.565], [7.734, 7.048, 6.296], [5.226, 2.999, 17.814], [10.302, 2.977, 19.617], [7.801, 7.885, 15.381], [7.023, 3.518, 10.395], [2.207, 5.394, 12.305], [9.274, 2.353, 11.189], [10.331, 5.324, 7.908], [4.339, 3.9, 11.233], [0.665, 5.26, 10.272], [8.577, 2.893, 9.791], [8.012, 4.438, 14.24], [3.7, 4.014, 6.229], [5.729, 8.582, 9.559], [8.555, 1.86, 17.918], [1.838, 7.349, 23.007], [5.336, 0.666, 24.535], [0.088, 0.98, 22.708], [5.334, 3.473, 24.473], [2.307, 1.893, 20.584], [8.839, 2.099, 23.002], [5.374, 9.285, 18.288], [1.164, 8.879, 16.541], [1.836, 0.667, 24.53], [3.568, 6.655, 19.973], [3.732, 0.079, 18.584], [5.339, 8.726, 24.481], [5.339, 7.35, 23.012], [5.318, 6.843, 20.953], [1.678, 9.951, 20.417], [3.589, 10.015, 24.106], [6.378, 4.315, 19.845], [0.089, 10.017, 24.104], [5.932, 2.252, 15.265], [3.587, 0.981, 22.715], [8.838, 5.914, 24.532], [5.333, 5.913, 24.535], [7.092, 8.758, 22.53], [2.534, 10.345, 16.741], [0.087, 6.233, 22.713], [7.204, 6.135, 20.326], [5.021, 1.733, 20.886], [1.836, 5.913, 24.528], [3.587, 6.234, 22.712], [1.834, 3.474, 24.468], [7.087, 6.234, 22.72], [0.775, 4.692, 17.597], [3.581, 3.503, 22.518], [0.085, 4.762, 24.097], [8.91, 4.995, 20.173], [0.087, 8.754, 22.527], [0.218, 6.946, 19.025], [0.447, 4.909, 19.555], [3.584, 4.763, 24.099], [5.336, 2.099, 23.006], [8.286, 1.461, 20.701], [5.78, 0.356, 16.95], [7.089, 10.016, 24.111], [1.052, 0.838, 17.818], [1.836, 2.098, 22.999], [7.642, 9.97, 20.58], [1.841, 8.724, 24.476], [8.836, 3.475, 24.471], [0.082, 3.504, 22.514], [4.513, 7.137, 14.973], [5.956, 5.098, 17.634], [0.602, 1.105, 19.675], [9.705, 10.032, 19.721], [7.086, 3.508, 22.52], [7.088, 0.984, 22.721], [8.839, 8.726, 24.484], [1.927, 7.425, 20.949], [5.522, 9.703, 20.313], [7.086, 4.764, 24.104], [8.157, 3.101, 19.432], [3.672, 0.159, 20.629], [8.664, 7.813, 20.872], [8.842, 0.667, 24.532], [0.23, 8.408, 20.41], [1.714, 0.271, 14.836], [4.155, 5.244, 18.614], [5.008, 5.106, 15.742], [2.294, 4.909, 20.248], [3.596, 8.757, 22.525], [4.038, 9.12, 15.696], [8.839, 7.353, 23.012], [5.129, 0.792, 12.575], [7.658, 9.498, 15.181], [5.8, 4.038, 13.89], [6.343, 7.336, 15.934], [8.963, 7.768, 16.525], [3.87, 7.974, 18.577], [4.044, 3.427, 20.005], [0.986, 2.887, 15.004], [9.296, 3.385, 16.17], [2.608, 6.571, 15.45], [0.448, 6.839, 16.808], [7.805, 4.343, 17.644], [6.586, 6.775, 18.605], [9.107, 10.199, 17.094], [5.846, 8.514, 13.333], [8.363, 7.076, 14.053], [2.673, 4.106, 15.904], [7.379, 9.518, 18.702], [5.736, 10.366, 14.482], [1.578, 8.444, 13.874]]}, "structure_after_r2SCAN": {"cell_angstrom": [10.5, 10.5, 30.0], "elements": "O O O O O Si O Si O O O O Si O Si O Si O Si O O O O Si O Si Si Si O Si O O O Si O Si Si O Si Si O O Si O O Si O Si O O O O O O O Si Si O O O O Si O O O O O O Si O O Si O Hf O O O O Hf Hf O O Hf O O Hf O O Hf O Hf O O O O O Hf O Hf O O O O O O O Hf O O O Hf Hf Hf O O Hf O Hf Hf O O O Hf Hf Hf O O O O O O Hf Hf Hf O O Hf O O O O O O Hf O O Gd O O O Gd O La O Gd O O La O O La O Gd La", "tags": "00010111010101100110000000010110111000000010110111001100010111111011110112222121121122112121222212112222122121122112121222111122211211121111121211111111111111111111", "positions_angstrom": [[1.98, 3.914, 8.225], [7.871, 2.614, 8.343], [5.545, 5.747, 6.847], [5.049, 7.449, 10.588], [4.013, 0.08, 6.267], [0.396, 1.965, 11.49], [1.638, 3.019, 11.65], [0.72, 5.868, 11.725], [9.98, 6.447, 5.465], [3.698, 1.396, 16.232], [4.756, 4.007, 8.614], [3.339, 10.244, 10.8], [0.583, 4.335, 8.954], [6.071, 9.758, 10.589], [5.075, 7.31, 12.224], [0.914, 9.46, 9.204], [7.845, 2.907, 6.728], [10.184, 5.292, 14.923], [2.056, 0.022, 9.784], [8.814, 4.104, 6.207], [8.344, 1.584, 5.892], [6.611, 7.559, 8.524], [1.002, 4.284, 5.811], [5.262, 9.753, 6.883], [1.362, 9.98, 6.691], [8.335, 0.04, 6.415], [10.143, 5.045, 6.306], [0.793, 1.222, 14.377], [5.351, 8.254, 6.259], [9.048, 5.352, 13.775], [3.581, 3.489, 13.577], [2.798, 0.661, 8.518], [0.668, 7.435, 12.014], [4.917, 0.396, 10.986], [0.34, 1.091, 12.829], [9.176, 7.733, 6.104], [5.084, 4.227, 7.045], [10.095, 8.07, 7.4], [2.203, 3.553, 6.637], [0.196, 9.522, 7.756], [6.27, 3.27, 6.477], [4.989, 9.603, 8.47], [2.923, 3.902, 12.167], [9.394, 0.018, 7.67], [5.093, 1.663, 9.95], [5.326, 3.264, 9.987], [2.123, 1.965, 6.332], [5.333, 1.476, 16.457], [9.945, 0.886, 15.191], [9.844, 5.213, 12.355], [6.756, 10.362, 6.754], [8.835, 9.25, 5.486], [3.65, 7.624, 12.992], [5.337, 5.867, 12.988], [10.26, 2.956, 9.127], [2.582, 0.539, 6.919], [6.294, 7.138, 6.977], [0.964, 0.991, 10.39], [7.734, 7.048, 6.296], [5.527, 2.542, 17.65], [10.521, 2.574, 19.201], [7.865, 7.719, 15.189], [6.998, 3.453, 10.415], [2.184, 5.345, 12.306], [9.27, 2.338, 11.189], [10.331, 5.324, 7.908], [4.325, 3.826, 11.196], [0.743, 5.286, 10.217], [8.571, 2.865, 9.793], [8.062, 4.071, 14.003], [3.7, 4.014, 6.229], [5.71, 8.551, 9.538], [8.658, 1.466, 17.683], [2.106, 6.758, 22.611], [5.603, 0.076, 24.139], [0.355, 0.389, 22.313], [5.602, 2.883, 24.077], [2.468, 1.376, 20.36], [9.106, 1.508, 22.606], [5.626, 8.744, 17.814], [1.23, 8.647, 16.178], [2.103, 0.076, 24.134], [3.806, 6.152, 19.612], [3.948, -0.451, 18.255], [5.607, 8.136, 24.085], [5.606, 6.76, 22.616], [5.556, 6.337, 20.582], [1.896, 9.462, 20.061], [3.856, 9.424, 23.711], [6.599, 3.888, 19.585], [0.357, 9.426, 23.709], [6.017, 1.99, 15.059], [3.855, 0.39, 22.319], [9.106, 5.323, 24.136], [5.601, 5.322, 24.139], [7.359, 8.168, 22.134], [2.684, 10.059, 16.551], [0.355, 5.642, 22.317], [7.447, 5.698, 19.969], [5.283, 1.152, 20.514], [2.104, 5.322, 24.132], [3.855, 5.643, 22.316], [2.102, 2.883, 24.072], [7.355, 5.644, 22.324], [0.953, 4.338, 17.273], [3.849, 2.912, 22.122], [0.353, 4.172, 23.701], [9.144, 4.559, 19.92], [0.355, 8.163, 22.131], [0.424, 6.508, 18.7], [0.64, 4.487, 19.237], [3.851, 4.172, 23.703], [5.604, 1.508, 22.61], [8.772, 0.995, 20.442], [5.929, -0.04, 16.626], [7.356, 9.426, 23.715], [1.202, 0.435, 17.69], [2.104, 1.508, 22.603], [7.859, 9.425, 20.224], [2.108, 8.134, 24.08], [9.104, 2.884, 24.075], [0.35, 2.914, 22.118], [4.569, 6.845, 14.844], [6.163, 4.589, 17.399], [0.694, 0.687, 19.538], [9.898, 9.524, 19.411], [7.353, 2.917, 22.124], [7.355, 0.393, 22.325], [9.107, 8.135, 24.088], [2.173, 6.91, 20.573], [5.756, 9.12, 19.95], [7.353, 4.173, 23.708], [8.378, 2.668, 19.198], [3.935, -0.437, 20.258], [8.887, 7.324, 20.483], [9.11, 0.077, 24.136], [0.495, 7.953, 20.056], [1.973, 0.149, 14.625], [4.307, 4.726, 18.262], [5.292, 4.913, 15.547], [2.477, 4.427, 19.914], [3.864, 8.166, 22.129], [4.033, 8.835, 15.456], [9.106, 6.762, 22.616], [5.196, 0.849, 12.495], [7.94, 9.297, 14.836], [5.867, 3.658, 13.527], [6.332, 7.546, 15.846], [9.04, 7.488, 16.282], [4.109, 7.457, 18.221], [4.22, 2.9, 19.721], [1.154, 2.723, 14.812], [9.455, 3.089, 15.932], [2.76, 6.237, 15.372], [0.577, 6.53, 16.5], [8.056, 3.971, 17.461], [6.773, 6.314, 18.247], [9.385, 9.877, 16.842], [6.006, 8.32, 13.038], [8.15, 6.712, 13.934], [2.896, 3.82, 15.849], [7.576, 9.11, 18.337], [5.933, 10.095, 14.257], [1.716, 8.435, 13.7]]}, "run_times": ["melt and quench of 2 cells with the learned potential PET-MAD, 64 runs (164 atoms): 2,233 to 5,214 s each on 4 vCPUs (AMD EPYC, Intel Xeon).", "r²SCAN relaxation in VASP, 128 runs (164 atoms): 1,324 to 6,794 s each on 16 vCPUs (AMD EPYC, Intel Xeon).", "HSE06 single point in VASP, 4 runs (164 atoms): 1,535 to 2,508 s each on 16 vCPUs (AMD EPYC)."]}